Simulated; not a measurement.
{"material": "amorphous SiO₂/largely crystalline HfO₂ with an oxide layer of 50% Nb and 50% Tb", "family": "dipole layers between amorphous silica and largely crystalline hafnia", "design": {"dopant": "Nb", "codopant": "Tb", "share": 50}, "added_cations_1e14_per_cm2": {"Nb": 3.63, "Tb": 3.63}, "method": "Learned potentials made this structure. NEP89 quenched the two films, and PET-MAD relaxed them, and then, with every mass set to 25 u, melted the middle of the stack at 5000 K, held it at 3200 K for 4.5 ps, cooled it to 1400 K in 9 ps and then to 100 K, and relaxed it. r²SCAN in our DFT code at 500 eV (PAW, Γ point, dipole correction) then relaxed it for up to 12 steps, towards 0.12 eV/Å. Atoms tagged 0 stayed where the potentials put them, and those tagged 2 moved as one body. The undoped stacks' and crystalline oxides' values were calculated beforehand in our DFT code, with the same PAW files. A threshold shift is the vacuum step of a blank, which is the same stack with a layer of HfO₂, less this stack's. The learned potential is poor for open 4f shells, so it melted Y in place of Tb, and only the DFT relaxation tells the two apart. There Tb is trivalent, with its 4f electrons held in the core, so their levels are left out of the gap.", "check_against_measurements": "This method missed its check: for six elements, differences between mean shifts were 0.32 V off, where 0.25 was allowed and predicting no change gives 0.44. That supports a large change's direction, and not its size. The other quantities are unchecked. No measured shift was compared for Nb. No measured shift was compared for Tb.", "limits": "There is no silicon channel, gate metal or fixed charge, and the layer was put at the interface by hand. The potentials have no explicit long-range electrostatics. PET-MAD's energies favour large dipoles more than r²SCAN's do, so it probably exaggerates differences between layers. The slab's free faces can set its gap. The melt's height is fixed by an assumed volume for each oxide, which the added thickness mostly repeats.", "note": "This is one small glass. Its step scatters from glass to glass by 0.6 to 1.2 V, depending on the layer, so only the mean of many is a prediction. A state's shares are as our DFT code divides it among the atoms, and another division would give other shares.", "caution": "Some of these results are doubtful; see the notes after them.", "zero_of_the_shifts": "The blank only adds HfO₂ to HfO₂, which should shift nothing, yet its vacuum step lies 0.26 ± 0.05 V from that of the stack with no layer, for an unknown cause. So the zero of these shifts is unsure by about that much, and those from the blank were mostly more negative than the measured ones. This layer's mean shift is negative from the blank and positive from the stack with no layer, so the calculation doesn't show which way it moves a threshold.", "threshold_shift_of_all_cells_V": {"mean": -0.138, "standard_error": 0.072, "cells": 128, "mean_from_the_stack_with_no_layer": 0.127}, "r2SCAN": {"vacuum_step_hafnia_less_silica_eV": -1.292, "slab_gap_eV": 3.565, "highest_filled_state_shares": {"O": 0.95, "Si": 0.0, "Hf": 0.05, "Tb": 0.0, "Nb": 0.0}, "lowest_empty_state_shares": {"O": 0.3, "Si": 0.0, "Hf": 0.03, "Tb": 0.01, "Nb": 0.66}, "threshold_shift_V": -0.131, "largest_force_left_eV_per_angstrom": 0.82, "dopants": {"Nb": {"effective_coordination_number": 4.42, "oxygen_bond_angstrom": 1.912, "share_of_its_oxygens_on_Si": 0.12, "share_of_its_oxygens_on_Hf": 0.44}, "Tb": {"effective_coordination_number": 5.54, "oxygen_bond_angstrom": 2.316, "share_of_its_oxygens_on_Si": 0.39, "share_of_its_oxygens_on_Hf": 0.44}}, "Si_O_Si_bridges": 45, "oxygens_on_one_Si": 6, "O_O_bonds": 0}, "structure_from_the_learned_potentials": {"cell_angstrom": [10.5, 10.5, 29.0], "elements": "O O Si O O O O O O Si Si O Si Si Si O O O Si O O O Si O O O Si Si O O Si O O O Si O Si O O Si O O O O O Si O Si O Si Si O O Si Si Si O O O O O Si O O O O Si Si O O O O Hf Hf O Hf O O Hf O Hf O O Hf Hf O Hf O Hf O O O O O O Hf O O O O O Hf O Hf O O Hf Hf O O Hf O O O O O O O O O Hf O O O O Hf O O Hf Hf Hf O O Hf O Hf Hf O O O O O Hf O O O O O O Tb O O O Nb O Nb O Tb Nb O O O O O Nb O Tb Tb", "tags": "100001000111110101000100000111101001000111011101100111001001000100101010111212121111222121222211111122111121212122212122121122121111222222221122111111111111111111111111", "positions_angstrom": [[5.368, 4.449, 10.128], [2.27, 1.735, 8.317], [4.449, 5.534, 6.119], [8.019, 7.15, 5.127], [8.524, 3.012, 6.351], [10.038, 5.65, 10.183], [5.318, 6.712, 5.378], [0.569, 9.319, 8.567], [6.514, 10.289, 7.617], [2.862, 0.771, 9.501], [2.187, 8.241, 11.736], [5.761, 8.487, 9.615], [9.981, 2.836, 12.544], [1.073, 0.367, 12.077], [6.81, 8.898, 8.434], [8.647, 3.285, 13.292], [5.598, 1.404, 5.754], [8.327, 9.054, 9.06], [6.651, 0.181, 6.019], [6.735, 7.722, 7.324], [9.37, 0.597, 7.77], [4.708, 1.329, 12.915], [8.494, 4.187, 7.464], [1.124, 5.967, 8.242], [9.398, 8.479, 6.818], [2.342, 7.92, 7.096], [1.857, 1.486, 6.729], [9.429, 4.153, 10.021], [4.24, 1.245, 10.212], [2.295, 7.55, 13.186], [6.53, 4.024, 11.221], [7.057, 4.287, 8.164], [3.064, 5.081, 12.953], [2.818, 5.676, 6.025], [5.484, 4.293, 8.509], [3.048, 2.588, 14.622], [4.62, 2.615, 6.252], [8.17, 0.663, 5.582], [8.886, 5.684, 7.048], [5.207, 8.756, 11.144], [0.859, 9.246, 12.093], [5.441, 7.617, 12.236], [1.88, 10.378, 6.497], [0.732, 3.818, 13.118], [10.106, 3.045, 10.958], [1.09, 5.951, 9.86], [4.791, 5.529, 7.714], [3.241, 1.853, 13.21], [3.537, 8.995, 11.236], [1.972, 9.331, 7.73], [1.638, 6.504, 6.776], [7.919, 4.348, 10.561], [10.311, 1.224, 12.633], [2.085, 4.174, 12.116], [9.27, 1.555, 6.447], [6.573, 7.714, 5.705], [1.643, 7.322, 10.519], [0.367, 1.914, 6.17], [4.869, 4.063, 5.519], [6.395, 2.397, 11.322], [4.868, 2.918, 7.853], [9.285, 6.987, 6.165], [3.149, 9.836, 8.722], [6.522, 4.88, 12.629], [9.59, 3.572, 8.492], [6.321, 9.27, 5.232], [5.34, 1.171, 11.418], [9.541, 9.507, 8.074], [1.671, 0.681, 10.625], [3.066, 2.214, 5.932], [1.855, 4.727, 10.614], [0.346, 6.641, 5.774], [5.044, 4.463, 19.692], [7.208, 7.229, 17.352], [10.288, 0.388, 20.225], [3.289, 0.501, 22.336], [6.787, 0.064, 20.23], [8.539, 9.593, 21.857], [5.282, 9.019, 19.782], [6.788, 7.188, 23.871], [0.217, 1.569, 18.594], [8.655, 5.918, 18.112], [10.345, 8.45, 19.482], [8.601, 4.589, 19.67], [10.289, 5.749, 22.347], [3.285, 4.374, 23.821], [8.542, 3.084, 23.444], [3.431, 2.067, 16.938], [5.04, 8.336, 23.441], [0.202, 9.723, 15.534], [1.54, 6.865, 22.055], [5.038, 1.619, 22.05], [5.039, 6.867, 22.053], [3.287, 9.625, 23.804], [1.282, 5.243, 17.948], [8.568, 9.77, 19.611], [8.712, 8.74, 14.237], [1.71, 0.166, 18.142], [8.195, 0.958, 15.468], [10.149, 3.232, 19.604], [10.287, 7.187, 23.87], [3.289, 5.748, 22.347], [3.22, 0.209, 20.308], [1.409, 4.361, 19.77], [7.168, 8.248, 19.239], [10.33, 5.717, 20.163], [6.788, 5.751, 22.344], [3.675, 1.387, 18.772], [10.293, 1.934, 23.864], [3.662, 10.188, 15.426], [8.539, 8.338, 23.442], [6.759, 5.385, 20.179], [8.544, 4.343, 21.864], [1.543, 1.618, 22.045], [1.534, 9.59, 21.857], [5.117, 7.447, 17.947], [6.791, 9.63, 23.813], [1.941, 7.79, 18.034], [5.044, 9.591, 21.858], [10.294, 4.377, 23.822], [1.827, 9.196, 19.695], [3.289, 1.931, 23.871], [7.77, 3.218, 18.485], [2.054, 2.571, 19.241], [5.035, 4.341, 21.865], [5.038, 3.084, 23.446], [8.982, 8.332, 17.234], [6.79, 4.377, 23.815], [3.258, 6.375, 17.347], [4.786, 9.073, 16.437], [10.486, 7.006, 18.031], [3.257, 5.304, 20.103], [8.538, 6.868, 22.053], [10.291, 0.499, 22.338], [6.789, 1.937, 23.867], [1.539, 8.334, 23.442], [6.789, 0.502, 22.339], [3.292, 7.185, 23.873], [10.288, 9.628, 23.812], [8.54, 1.618, 22.051], [3.492, 8.184, 20.07], [5.03, 2.578, 19.493], [1.542, 3.083, 23.443], [1.539, 4.339, 21.862], [6.764, 8.97, 16.227], [5.955, 10.191, 11.445], [8.555, 3.858, 15.808], [2.794, 4.899, 15.895], [0.389, 2.374, 16.701], [4.466, 6.373, 13.694], [9.25, 5.896, 13.812], [2.756, 2.719, 11.945], [7.122, 6.19, 15.541], [7.814, 2.389, 16.778], [3.907, 7.345, 15.718], [7.797, 4.945, 14.218], [4.731, 10.136, 18.182], [0.576, 4.406, 15.792], [4.242, 3.596, 15.994], [5.349, 4.417, 14.815], [8.85, 0.662, 18.019], [6.051, 2.504, 16.475], [2.156, 0.618, 13.304], [0.307, 6.6, 15.99], [8.781, 9.692, 15.742], [4.579, 4.742, 17.688], [1.897, 0.755, 15.799], [0.235, 7.796, 14.187]]}, "structure_after_r2SCAN": {"cell_angstrom": [10.5, 10.5, 29.0], "elements": "O O Si O O O O O O Si Si O Si Si Si O O O Si O O O Si O O O Si Si O O Si O O O Si O Si O O Si O O O O O Si O Si O Si Si O O Si Si Si O O O O O Si O O O O Si Si O O O O Hf Hf O Hf O O Hf O Hf O O Hf Hf O Hf O Hf O O O O O O Hf O O O O O Hf O Hf O O Hf Hf O O Hf O O O O O O O O O Hf O O O O Hf O O Hf Hf Hf O O Hf O Hf Hf O O O O O Hf O O O O O O Tb O O O Nb O Nb O Tb Nb O O O O O Nb O Tb Tb", "tags": "100001000111110101000100000111101001000111011101100111001001000100101010111212121111222121222211111122111121212122212122121122121111222222221122111111111111111111111111", "positions_angstrom": [[5.378, 4.446, 10.12], [2.27, 1.735, 8.317], [4.449, 5.534, 6.119], [8.019, 7.15, 5.127], [8.524, 3.012, 6.351], [10.174, 5.584, 10.244], [5.318, 6.712, 5.378], [0.569, 9.319, 8.567], [6.514, 10.289, 7.617], [2.934, 0.78, 9.474], [2.436, 8.194, 11.607], [5.799, 8.408, 9.59], [9.965, 2.525, 12.428], [1.209, 0.217, 12.039], [6.81, 8.898, 8.434], [8.589, 2.949, 13.086], [5.598, 1.404, 5.754], [8.327, 9.06, 9.056], [6.651, 0.181, 6.019], [6.735, 7.722, 7.324], [9.37, 0.597, 7.77], [4.866, 1.253, 12.796], [8.494, 4.187, 7.464], [1.124, 5.967, 8.242], [9.398, 8.479, 6.818], [2.342, 7.92, 7.096], [1.857, 1.486, 6.729], [9.474, 4.126, 10.03], [4.344, 1.215, 10.132], [2.703, 7.418, 12.973], [6.584, 3.995, 11.156], [7.057, 4.287, 8.164], [2.612, 4.96, 13.457], [2.818, 5.676, 6.025], [5.484, 4.293, 8.509], [3.283, 2.381, 14.637], [4.62, 2.615, 6.252], [8.17, 0.663, 5.582], [8.886, 5.684, 7.048], [5.359, 8.729, 11.132], [1.106, 9.105, 12.022], [5.559, 7.578, 12.211], [1.88, 10.378, 6.497], [0.73, 3.394, 13.089], [10.126, 2.931, 10.874], [1.21, 5.911, 9.868], [4.791, 5.529, 7.714], [3.422, 1.787, 13.156], [3.72, 9.044, 11.15], [1.972, 9.331, 7.73], [1.638, 6.504, 6.776], [7.997, 4.427, 10.546], [10.337, 0.938, 12.48], [2.035, 4.062, 12.242], [9.27, 1.555, 6.447], [6.573, 7.714, 5.705], [1.855, 7.286, 10.39], [0.367, 1.914, 6.17], [4.869, 4.063, 5.519], [6.509, 2.363, 11.151], [4.868, 2.918, 7.853], [9.285, 6.987, 6.165], [3.149, 9.836, 8.722], [6.499, 4.832, 12.554], [9.59, 3.572, 8.492], [6.321, 9.27, 5.232], [5.487, 1.126, 11.301], [9.541, 9.507, 8.074], [1.789, 0.706, 10.63], [3.066, 2.214, 5.932], [1.964, 4.754, 10.77], [0.346, 6.641, 5.774], [5.815, 3.873, 19.557], [7.932, 6.729, 17.271], [11.104, -0.241, 20.058], [4.079, -0.119, 22.163], [7.572, -0.507, 20.053], [9.329, 8.972, 21.684], [5.989, 8.522, 19.576], [7.578, 6.568, 23.697], [0.878, 1.027, 18.435], [9.354, 5.355, 17.98], [11.088, 7.815, 19.36], [9.397, 3.991, 19.51], [11.079, 5.128, 22.174], [4.075, 3.754, 23.648], [9.332, 2.464, 23.27], [4.186, 1.563, 16.708], [5.83, 7.715, 23.268], [0.888, 9.134, 15.416], [2.33, 6.244, 21.882], [5.828, 0.999, 21.877], [5.829, 6.247, 21.879], [4.077, 9.005, 23.631], [2.075, 4.744, 17.814], [9.346, 9.122, 19.456], [9.281, 8.348, 14.191], [2.436, -0.342, 17.958], [8.967, 0.543, 15.351], [10.953, 2.639, 19.577], [11.077, 6.567, 23.697], [4.079, 5.128, 22.174], [4.047, -0.394, 20.107], [2.19, 3.797, 19.601], [7.869, 7.653, 19.156], [11.095, 5.127, 19.99], [7.578, 5.131, 22.171], [4.373, 0.839, 18.565], [11.083, 1.314, 23.69], [4.433, 9.824, 15.176], [9.329, 7.718, 23.269], [7.549, 4.745, 20.016], [9.334, 3.723, 21.691], [2.333, 0.998, 21.872], [2.324, 8.97, 21.684], [5.855, 7.041, 17.754], [7.581, 9.01, 23.64], [2.584, 7.331, 17.779], [5.834, 8.971, 21.685], [11.084, 3.756, 23.648], [2.514, 8.66, 19.487], [4.079, 1.311, 23.697], [8.741, 2.566, 18.282], [2.793, 2.023, 19.012], [5.825, 3.72, 21.691], [5.828, 2.464, 23.272], [9.71, 7.752, 17.118], [7.58, 3.757, 23.642], [4.053, 6.02, 17.308], [5.544, 8.679, 16.189], [11.2, 6.405, 17.863], [4.041, 4.723, 19.958], [9.328, 6.247, 21.88], [11.081, -0.121, 22.164], [7.579, 1.317, 23.693], [2.329, 7.714, 23.268], [7.579, -0.118, 22.165], [4.082, 6.564, 23.7], [11.078, 9.008, 23.639], [9.33, 0.998, 21.877], [4.198, 7.594, 19.753], [5.739, 2.004, 19.301], [2.332, 2.463, 23.27], [2.329, 3.719, 21.689], [7.538, 8.568, 16.212], [6.141, 10.159, 11.338], [9.051, 3.552, 15.526], [3.678, 4.589, 15.873], [0.989, 1.874, 16.57], [4.588, 6.135, 13.527], [9.404, 5.611, 13.498], [3.023, 2.801, 11.965], [7.506, 5.763, 15.501], [8.564, 2.049, 16.48], [4.545, 7.0, 15.578], [8.022, 4.64, 14.051], [5.462, 9.656, 17.951], [1.556, 3.882, 15.552], [5.005, 3.154, 15.989], [5.975, 3.667, 14.594], [9.705, -0.114, 17.849], [6.766, 2.085, 16.426], [2.305, 0.567, 13.226], [0.878, 5.978, 15.807], [9.49, 9.258, 15.721], [5.449, 4.321, 17.585], [2.534, 0.198, 15.654], [0.653, 7.194, 14.051]]}, "notes_on_the_results": {"known_limit": "Where our DFT code holds a lanthanide's 4f shell in the core, it uses pslibrary's PAW files with an added f projector. That projector was set by agreement with VASP, so a repeat in VASP isn't wholly independent. "}, "run_times": ["melt and quench of 2 cells with the learned potential PET-MAD, 64 runs (168 atoms): 2,110 to 5,756 s each on 4 vCPUs (AMD EPYC, Intel Xeon).", "r²SCAN relaxation in our DFT code, 128 runs (168 atoms): 141 to 1,227 s each on 16 vCPUs (AMD EPYC, Intel Xeon).", "HSE06 single point in our DFT code, 4 runs (168 atoms): 643 to 1,823 s each on 16 vCPUs (AMD EPYC, Intel Xeon)."]}